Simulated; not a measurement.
{"formula": "MgAl2SiN4", "space_group": "I-42m", "property": "point defect", "of": {"defect": "Si vacancy"}, "method": {"name": "r²SCAN supercell at one k-point, searched from several starting structures in PBEsol, corrected for its size, and set against HSE06's band edges", "program": "VASP 6.6.1, with our DFT code for the band edges and the permittivity, and pydefect 0.10.1 for the correction", "known_error": "This sort of defect wasn't checked systematically, but donors' levels deeper than 0.1 eV were 0.4 eV from measured ones on average, and anion vacancies' 0.6 eV, and localised holes were up to 0.8 eV too deep; formation energies were 0.5 eV off for Schottky and Frenkel pairs, nearly all in halides, and a like calculation of neutral oxygen vacancies was 0.8 eV off."}, "notes": ["Charges from +4 to −4 were calculated, in a supercell of 80 atoms whose images lie 9.5 Å apart. There, at one mean-value k-point, away from Γ, VASP relaxed 60 defect structures with PBEsol, and then, with r²SCAN, the best at each charge that the defect held. A relaxation stops, often at its first step in the second functional, once it is predicted to gain under 4 meV more in the first or 8 meV in the second, and that gain is counted. One that runs out of steps may have up to 50 meV left. The size correction (after Kumagai and Oba) uses a static permittivity of 7.8 to 8.6 by axis.", "Aligned by the mean electrostatic potential, HSE06's valence-band top lies 0.69 eV below r²SCAN's, and its conduction-band bottom 0.01 eV below r²SCAN's, whose gap is 3.80 eV with the supercell's settings. Unless it is said below, a deep level stays put while those edges move, so its depth changes by that edge's shift.", "At a charge of −2 or above, the vacancy's holes can bond the anions around it in many ways. So further starting structures brought those anions together, or moved one towards the empty site. The most promising new structures, if any, were also relaxed in r²SCAN, and count where it finds them clearly lower. A still lower one isn't ruled out.", "N₂ is taken as no richer than at 1000 K and 1 bar, and all else is at 0 K.", "The remaining notes are on the crystal's structure and ground state.", "The gap in r²SCAN is typically 20 to 30% too narrow, by our tests."], "caution": "Some of these results are doubtful; see the notes after them.", "structure": {"cell": {"a": 4.466, "c": 8.417}, "sites": [["Mg", "2a", 0, 0, 0], ["Al", "4d", 0, 0.5, 0.25], ["Si", "2b", 0, 0, 0.5], ["N", "8i", 0.2211, 0.2211, 0.3737]], "relaxed_in": "r²SCAN", "starting_structure": "a calculated one from the Alexandria database"}, "values": {"host_band_gap_eV": 4.48, "stable_charges": [4, 3, 2, -1, -2, -3], "further_charges_may_be_stable": true, "transition_levels": [{"charges": "+4/+3", "above_valence_band_eV": 0.47, "below_conduction_band_eV": 4.01}, {"charges": "+3/+2", "above_valence_band_eV": 1.07, "below_conduction_band_eV": 3.41}, {"charges": "+2/-1", "above_valence_band_eV": 1.94, "below_conduction_band_eV": 2.54}, {"charges": "-1/-2", "above_valence_band_eV": 3.41, "below_conduction_band_eV": 1.08}, {"charges": "-2/-3", "above_valence_band_eV": null, "below_conduction_band_eV": null}], "formation_energy_with_fermi_level_at_valence_band_top_eV": {"+4": 3.27, "+3": 3.74, "+2": 4.81, "+1": 6.78, "0": 9.13, "-1": 10.62, "-2": 14.03, "-3": 18.05, "-4": 22.76}, "formation_energy_with_fermi_level_in_mid_gap_eV": 8.38, "growth_for_these_energies": {"favours_the_defect": "most", "chemical_potentials_from_elements_at_0_K_eV": {"Si": -2.57}, "in_equilibrium_with": ["the phases into which the crystal would decompose, in its place", "N₂ gas at 1000 K and 1 bar", "solid MgSiN₂ from the Materials Project", "solid Mg₃N₂ from the Materials Project"]}, "opposite_growth": {"chemical_potentials_from_elements_at_0_K_eV": {"Si": 0.0}, "in_equilibrium_with": ["the phases into which the crystal would decompose, in its place", "elemental Si"], "adds_to_formation_energy_eV": 2.57}, "unpaired_electrons": {"+4": 0, "+3": 1, "+2": 0, "-1": 3, "-2": 2, "-3": 1}, "capture_of_a_carrier": {"charge_before": 2, "captures": "electron", "zero_phonon_line_eV": 2.51, "relaxation_energy_eV": 0.89, "mean_phonon_energy_meV": 61, "huang_rhys_factor": 14.6, "classical_barrier_to_nonradiative_capture_eV": 0.74, "emission_peak_if_radiative_eV": 1.62, "emission_width_at_300_K_eV": 0.6}}, "ground_state": {"method": "r²SCAN", "program": "our DFT code", "energy_above_hull_meV_per_atom": 43, "magnetic_order": "none"}, "notes_on_the_results": {"notes": ["The level (+2/−1) takes more than one electron at once (negative U), and there the charge +1 lies 0.04 eV higher and 0 lies 0.45 eV higher. The level (−2/−3) isn't settled, since if the localised hole comes out too deep, it comes out too near the valence band. The crossing (−2/−4) doesn't depend on that, and lies 4.36 eV above the valence-band top.", "At a charge of −4, its 4 nearest N (at first 1.75 Å away) move about 0.3 Å outwards. At a charge of −2, with two unpaired electrons and 85% of the atoms' spin on four N, its 4 nearest N (at first 1.75 Å away) move about 0.25 Å outwards. At a charge of −1, with three unpaired electrons and 85% of the atoms' spin on four N, its 4 nearest N (at first 1.75 Å away) move about 0.25 Å outwards. At a charge of +2, one N atom nearby moves 1.9 Å, into the empty site, and then has 3 N at 1.51 to 1.53 Å. At a charge of +3, with one unpaired electron and 54% of the atoms' spin on one N, one N atom nearby moves 2.1 Å, into the empty site, and then has 3 N at 1.44 Å. At a charge of −3 the defect has the localised hole. 67% of its orbital is on one N, with 13% on another N nearby. The first N's 2 bonds to Al, of 1.76 Å, lengthen by 0.05 Å, and its bond to Mg, of 1.93 Å, lengthens by 0.06 Å.", "These energies put the crystal 43 meV per atom above its competing phases of other formulas, so it is taken as level with them, which narrows the chemical potentials' range or fixes them.", "At a charge of +2 the defect can capture an electron from the conduction-band bottom, which frees 2.51 eV. The atoms then move, by 2.1 amu^½ Å in mass-weighted distance, and give 0.89 eV to phonons, so the emission peaks at 1.62 eV. Of that relaxation, 0.20 eV is the correction for the cell's size, mostly for the ions' polarisation beyond it. The motion and its forces are only those within the cell. By the forces that set off that motion, the phonons' mean energy is 61 meV, and so the Huang–Rhys factor is 15. That makes the band 0.55 eV wide at half its height in the cold, and 0.60 eV at 300 K. The two states' parabolas cross 0.74 eV up, which is the classical barrier to capture without light. Any error in HSE06's gap passes into these energies. This capture is at the level (+2/+1), 1.98 eV above the valence-band top and 2.51 eV below the conduction-band bottom. That isn't among the levels above, since the state at a charge of +1 misses being stable by 0.04 eV where it comes nearest. In that state, with one unpaired electron, one N atom nearby moves 1.9 Å, into the empty site, and then has 3 N at 1.51 to 1.54 Å. Stiff modes rule the phonons' mean energy, so the Huang–Rhys factor is a lower bound. In our tests in GaN, this method's emission peaks were 0.15 to 0.9 eV too low.", "With the Fermi level at the conduction-band bottom, Al on Si's site and a distant vacancy of Al together cost 4.2 eV less, so there this vacancy may turn into such a pair. By this method a hole also traps itself in the perfect crystal, by 0.37 eV, so no more than the rest of its depth binds it to the defect.", "These numbers aren't settled, and are only for information. Counted from the valence-band top, the runs put the level (−2/−3) at 4.02 eV.", "The size correction reaches 5.1 eV, so the energy at a charge of +4, +3, −2 and −4 is less sure. The level (+4/+3) lies inside r²SCAN's own valence band, and would leave the gap if it moved with that edge to HSE06's. By this method, the last hole at a charge of +4 is bound hardly more deeply, if at all, than one that traps itself in the perfect crystal, which gains 0.37 eV with its self-interaction avoided. So it may belong or pass to the host, and that charge may not be stable. Its structure at a charge of +4 isn't described here, and may differ by bonds that are broken or made. Each charge's spin was chosen at a k-point that splits degenerate levels, and in PBEsol unless another came close there, so a higher one may be the true one. At a charge of +2 and +3 it has in effect become N on Si's site beside a vacancy of N. No barrier to that change was calculated, so a plain vacancy may persist, with other levels. Only the nearest neighbours are listed, so longer bonds may be left out. HSE06 often makes so wide a gap too narrow, by a few tenths of an eV or, in the widest, by over 2 eV, so levels may lie further from one edge or both than is given, and one just inside the true gap may be missed. The edges' error also passes into the formation energies of charged states, and of those with a shallow or localised carrier."]}, "run_times": {"this_property": ["Our DFT code, r²SCAN single point (8 atoms, 5×5×5 k-mesh): 6 s on 4 vCPUs (AMD EPYC).", "Our DFT code, HSE06 single point with band energies (8 atoms, 75 k-points, bands at 4 k-points): 20 s on 16 vCPUs (AMD EPYC).", "Our DFT code, r²SCAN single point with band energies (8 atoms, 245 k-points, bands at 4 k-points): 7 s on 4 vCPUs (AMD EPYC).", "Our DFT code, r²SCAN DFPT Γ-point phonons, permittivity and Born charges with their ground state (8 atoms, 5×5×5 k-mesh, further k-points of its own for the field's response): 16 s on 4 vCPUs (Intel Xeon 6975P-C).", "pydefect, finite-size charge corrections, 72 runs: 2 to 4 s each on 4 vCPUs, summing to 3.4 min.", "Its runs, timed or not, include those on the perfect crystal, and any on an element, but not those behind its hull of competing phases."]}}